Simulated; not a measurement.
{"formula": "Cu6SnWS8", "space_group": "F-43m", "property": "pair of antisites", "of": {"defect": "Cu and Sn on each other's sites", "charge": 0}, "method": {"name": "r²SCAN supercell, relaxed in a fixed cell", "program": "dft", "known_error": "It wasn't checked against measurement; in our tests larger cells changed it by up to 0.52 eV, and may change it by more where the two atoms aren't neighbours or leave their sites."}, "notes": ["Two nearby atoms of unlike elements, from among Cu, Sn and W, were exchanged in a supercell of 64 atoms that repeats every 10.8 Å, and all atoms were relaxed in the fixed cell.", "Only the neutral defect was calculated, though in a crystal with a gap a charged one may cost less.", "The values leave out spin–orbit coupling.", "The remaining notes are on the crystal's structure and ground state.", "r²SCAN puts Cu's and Ag's filled d levels too high, so such a compound's gap is typically 0.6 to 1.1 eV too narrow, and can close."], "caution": "The crystal's structure or ground state is in some doubt; see the notes after the results.", "structure": {"cell": {"a": 10.808}, "sites": [["Cu", "24f", 0.2515, 0, 0], ["Sn", "4c", 0.25, 0.25, 0.25], ["W", "4a", 0, 0, 0], ["S", "16e", 0.3803, 0.3803, 0.3803], ["S", "16e", 0.8795, 0.8795, 0.8795]], "relaxed_in": "r²SCAN", "starting_structure": "a calculated one from the Materials Cloud three-dimensional crystals database, as copied in the data set Massive Atomic Diversity"}, "values": {"energy_to_exchange_two_nearby_atoms_eV": 3.17}, "ground_state": {"method": "r²SCAN", "program": "dft", "energy_above_hull_meV_per_atom": 0, "magnetic_order": "none"}, "notes_on_the_results": {"notes": ["The cheapest pair is Cu–Sn (3.82 Å), whose exchange takes 3.17 eV.", "The mean distance to the atoms that were nearest to each site goes from 2.31 to 2.63 Å with Sn on Cu's site (4 S, which end at 2.39 to 2.80 Å) and from 2.44 to 2.31 Å with Cu on Sn's site (4 S, which end at 2.27 to 2.43 Å).", "The exchanged atoms' moments: Cu +0.3 μB, against +0.0 on its own site. Each is counted in a sphere whose size follows the atom's shortest bond, so part of a change can come from that. It has a moment of 1.96 μB. The crystal's gap in r²SCAN is 0.77 eV, and the swap leaves 3.0 electrons in it, about 0.2 eV above the valence band, and 2.0 empty states in it, about 0.4 eV above the valence band (from 0.1 to 0.5 eV in this cell).", "A learned potential (PET-OMat) gave DFT its first guesses, and found no other low minimum by pushing the atoms around this pair, leaving aside any in which it goes back. Also relaxed: Cu–W (2.72 Å), 0.13 eV higher; Sn–W (4.68 Å), 0.42 eV higher.", "The remaining notes are on the crystal's structure and ground state.", "Learned potentials relaxed some other structures of this formula and put them higher, and DFT didn't calculate them, so one may still be lower."]}, "run_times": {"this_property": ["The learned potential PET-OMat, relaxations of a supercell with an antisite pair (64 atoms, 3 defect positions): 41 s on 16 vCPUs (AMD EPYC).", "r²SCAN relaxation in a fixed cell, 6 runs (64 atoms, 3×3×3 k-mesh): from 60 s (6 steps) to 2.9 min (spin-polarised, 5 steps) on 16 vCPUs (AMD EPYC), summing to 12 min.", "r²SCAN single point, 10 runs (64 atoms, spin-polarised): from 68 s to 5.5 min (both of those: 3×3×3 k-mesh) on 16 vCPUs (AMD EPYC), summing to 25 min.", "r²SCAN single point (16 atoms, 108 k-points): 14 s on 4 vCPUs (AMD EPYC).", "Together these used 10 vCPU-hours.", "Its runs, timed or not, include those on the perfect crystal."]}}